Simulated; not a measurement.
{"formula": "La8SiSe4S3", "space_group": "R-3m", "property": "band gap", "method": {"name": "HSE06, without phonons or spin–orbit coupling", "program": "dft", "known_error": "In our tests HSE06 closed several narrow gaps, of up to 0.3 eV, and an optical one of 0.75 eV. A zero can also be false where the real crystal has a lower symmetry."}, "notes": ["The calculation keeps the crystal's symmetry, so it could miss a gap that needs orbitals or charges to order, or atoms to pair."], "structure": {"cell": {"a": 8.48, "c": 21.114}, "sites": [["La", "6c", 0, 0, 0.2558], ["La", "18h", 0.1666, 0.8334, 0.5884], ["Si", "3a", 0, 0, 0], ["Se", "3b", 0, 0, 0.5], ["Se", "9d", 0.5, 0, 0.5], ["S", "9e", 0.5, 0, 0]], "relaxed_in": "r²SCAN+rVV10", "starting_structure": "a calculated one from the Alexandria database"}, "values": {"band_gap_eV": 0.0}, "ground_state": {"method": "r²SCAN+rVV10", "program": "dft", "energy_above_hull_meV_per_atom": 6, "band_gap_eV": 0.0, "magnetic_order": "none"}, "run_times": {"this_property": ["HSE06 single point with band energies (16 atoms, 50 k-points, bands at 8 k-points): 64 s on 16 vCPUs (AMD EPYC)."]}}